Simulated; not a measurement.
{"formula": "LaAs2", "space_group": "Cc", "property": "point defect", "of": {"defect": "Te on As's site", "site": ["As", "4a", 0.2029, 0.3772, 0.0967]}, "method": {"name": "HSE06 supercell at one k-point, with the atoms held where r²SCAN left them after a search in PBEsol, and corrected for its size", "program": "VASP 6.6.1, with our DFT code for the band gap and the permittivities, and pydefect 0.10.1 for the correction"}, "notes": ["Only the nearest neighbours are listed, so longer bonds may be left out.", "A shallow level's depth isn't the hybrid's own, since the model takes its mass and permittivity from the study in r²SCAN."], "caution": "Some of these results are doubtful; see the notes after them.", "structure": {"cell": {"a": 12.981, "b": 14.556, "c": 9.155, "beta": 134.81}, "sites": [["La", "4a", 0, 0.0405, 0], ["La", "4a", 0.1048, 0.4584, 0.304], ["La", "4a", 0.1833, 0.2218, 0.6023], ["La", "4a", 0.3898, 0.1973, 0.2067], ["As", "4a", 0.0803, 0.1286, 0.7864], ["As", "4a", 0.2029, 0.3772, 0.0967], ["As", "4a", 0.2926, 0.1274, 0.4276], ["As", "4a", 0.3136, 0.0256, 0.6752], ["As", "4a", 0.3201, 0.3735, 0.9687], ["As", "4a", 0.3947, 0.3725, 0.6937], ["As", "4a", 0.479, 0.1188, 0.9879], ["As", "4a", 0.4858, 0.2477, 0.6289]], "relaxed_in": "r²SCAN", "starting_structure": "a measured one from the Crystallography Open Database"}, "values": {"host_band_gap_eV": 1.05, "stable_charges": [1, 0], "further_charges_may_be_stable": true, "transition_levels": [{"charges": "+1/0", "above_valence_band_eV": 1.04, "below_conduction_band_eV": 0.01, "kind": "shallow donor"}]}, "ground_state": {"method": "r²SCAN", "program": "our DFT code", "energy_above_hull_meV_per_atom": 0, "magnetic_order": "none"}, "notes_on_the_results": {"notes": ["Charges from +1 to −1 were calculated, in a supercell of 48 atoms whose images lie 9.8 Å apart. There, at one mean-value k-point, away from Γ, VASP relaxed eleven defect structures with PBEsol, and then, with r²SCAN, the best at each charge that the defect held. A relaxation stops, often at its first step in the second functional, once it is predicted to gain under 4 meV more in the first or 8 meV in the second, and that gain is counted. One that runs out of steps may have up to 50 meV left. The size correction (after Kumagai and Oba) uses a static permittivity of 25 to 26 by axis. Of three sites it is on the one that is lowest at a charge of +1, by 0.91 and 0.95 eV in PBEsol. Its other charges were started only there, and on another site its levels may differ. Of the eight sites that As has, only three were calculated.", "VASP then ran HSE06 on two of the defect's structures and on the perfect cell, with the atoms held. Those are the states that were stable in r²SCAN or might become so, and the hybrid hasn't tested any other charge. The valence-band top is the perfect cell's highest level, moved by r²SCAN's step from its k-point to the true top, and the gap of 1.1 eV is HSE06's by our DFT code.", "As the Fermi level rises through the gap, the defect's charge goes from +1 to 0. (+1/0) is shallow: no deeper state of its electron was found, and a hydrogen-like model with a calculated band mass of 0.54 free-electron masses binds it by roughly 0.011 eV. No negative state was found to be stable in the gap.", "Counting from the valence-band top, the study from r²SCAN's energies, in the same gap, has (+1/0) shallow, about 0.011 eV from the conduction-band bottom by a hydrogen-like model.", "At a charge of +1, it has 2 As at 3.10 to 3.50 Å and 5 La at 3.23 to 3.28 Å, where As had 2 As at 2.49 to 3.54 Å and 5 La at 3.12 to 3.21 Å.", "In HSE06 some of the charge is in a band at a charge of 0, so that state is left out.", "Much of the conduction-band bottom lies on La, whose 4f levels r²SCAN misplaces, so the defect's levels are less sure than usual. At a charge of −1 the extra electrons spread widely from each of the search's usual starting structures that settled in PBEsol, whose conduction band lies too low. So three distorted starting structures were relaxed again at a k-point where that band lies 0.11 eV higher. None gave a settled structure with those electrons localised in the gap. A DX centre isn't ruled out.", "These further numbers aren't settled. A state at a charge of 0 isn't counted, since some of the charge is in a band. If it is counted, then by HSE06's own states, at +1 and 0, (+1/0) lies 0.15 eV inside the conduction band. The energy of so spread an electron depends on the cell. At its one k-point, the perfect crystal's lowest empty level lies 0.34 eV above the conduction-band bottom, and the electron gains up to 0.11 eV by exchange with itself.", "Another form of this crystal is 1 meV per atom lower, so this one may be unstable to a distortion that this supercell can't hold.", "The remaining notes are on the crystal's structure and ground state.", "At its size, the gap in r²SCAN is typically 20 to 40% too narrow, by our tests, and can be under half the real one."], "on_the_method": {"known_error": "Twenty donors' levels were 0.13 eV from measured ones on average, but the eight deeper than 0.1 eV were 0.3 off and the worst 1.2."}}, "run_times": {"this_property": ["Our DFT code, r²SCAN single point (24 atoms, 16 k-points): 32 s on 4 vCPUs (Intel Xeon).", "Our DFT code, HSE06 single point with band energies (24 atoms, 3×3×3 k-mesh, bands at 3 k-points): 11 min on 32 vCPUs (Intel Xeon).", "Our DFT code, r²SCAN single point with band energies (24 atoms, 36 k-points, bands at 4 k-points): 29 s on 16 vCPUs (Intel Xeon).", "Our DFT code, r²SCAN DFPT Γ-point phonons, permittivity and Born charges with their ground state (24 atoms, 48 k-points, further k-points of its own for the field's response): 14 min on 16 vCPUs (Intel Xeon).", "pydefect, finite-size charge corrections, 11 runs: 2 to 3 s each on 4 vCPUs, summing to 24 s.", "Its runs, timed or not, include those on the perfect crystal, and the semilocal search for the defect's structures."]}}